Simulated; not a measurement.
{"formula": "NiRhF4", "space_group": "P-1", "property": "relaxed structure and formation energy", "method": {"name": "r²SCAN+U (U = 2.4 eV on Ni)", "program": "dft", "known_error": "On oxides and halides with a U in our tests, it missed measured formation enthalpies by 0.03 eV per atom and volumes by 1% on average. Its competing phases and elements may have used any of our builds. Put on one zero, their energies agreed within 0.13 meV per atom in nine of ten, but about one magnetic run in fifty ended in another state."}, "notes": ["A learned potential took the relaxation's first steps, and DFT finished it. No distortion of lower symmetry was looked for, except any that an order of spins or orbitals brings, so the crystal may be unstable against one.", "The hull is built from a list of measured and predicted phases of these elements, in the same method. Most of those were relaxed by a learned potential and then loosely by DFT, which in a few left the potential's cell as it was.", "The energies of the metals with a U, and of O₂, F₂ and Cl₂, each have a shift that is fitted to measured formation enthalpies.", "In our tests on fluorides of Cr and Co, the method favoured the metal's higher valence by about 0.2 eV per metal atom, which bears on the energy above the hull.", "A label such as F1 counts that element's sites, in the structure's order.", "The formation energy is relative to Ni's fitted energy, fcc Rh and F₂'s fitted energy.", "Our list of phases has no other structure of this formula, so none was compared.", "Its gap is called direct or indirect in the zone of the magnetic cell, which is twice as large as the crystal's primitive cell and folds its bands.", "In our tests on five chlorides and bromides, the gap in r²SCAN with a U was up to 1.5 eV too narrow. We have tested no fluoride, whose gap may be several eV too narrow.", "r²SCAN+U can choose the wrong magnetic order, or give one to a crystal that really has none."], "caution": "Some of these results are doubtful; see the notes after them.", "structure": {"cell": {"a": 4.379, "b": 5.163, "c": 6.696, "alpha": 75.42, "beta": 72.5, "gamma": 89.64}, "sites": [["Ni", "2i", 0.051, 0.3004, 0.3698], ["Rh", "2i", 0.3593, 0.1191, 0.865], ["F", "2i", 0.03, 0.8035, 0.8945], ["F", "2i", 0.1827, 0.376, 0.6098], ["F", "2i", 0.2941, 0.9647, 0.3862], ["F", "2i", 0.401, 0.5475, 0.1709]], "relaxed_in": "r²SCAN+U (U = 2.4 eV on Ni)", "before_relaxation": {"source": "a calculated one from the Alexandria database", "space_group": "C2/c", "cell": {"a": 7.024, "b": 11.577, "c": 5.069, "beta": 133.31}, "sites": [["Ni", "4e", 0, 0.1811, 0.25], ["Rh", "4e", 0, 0.5747, 0.25], ["F", "8f", 0.1997, 0.3008, 0.215], ["F", "8f", 0.2278, 0.0604, 0.2811]]}}, "values": {"formation_energy_eV_per_atom": -1.817, "energy_above_hull_meV_per_atom": 149, "band_gap_eV": 1.23, "gap_is_direct": true, "least_direct_gap_eV": 1.23, "density_g_per_cm3": 5.66, "volume_Å3_per_atom": 11.61, "magnetic_order": "antiferromagnetic", "kind_of_order_is_decided_in_this_method": false, "net_moment_μB_per_formula_unit": 0.0, "dimensions_of_bonding": 3, "is_polar": false, "nearest_neighbours_Å": {"Ni–F": 1.92, "Rh–F": 1.94}, "neighbours": {"Ni": "6 F at 1.92 to 2.10 Å [NiF₆ octahedron, angles 81 to 104°]", "Rh": "5 F at 1.94 to 2.22 Å and 1 Rh at 2.55 Å", "F1": "2 Rh at 2.08 and 2.11 Å and 1 Ni at 2.10 Å", "F2": "2 Ni at 1.97 and 1.99 Å (97° apart) and 1 Rh at 2.22 Å", "F3": "2 Ni at 2.02 and 2.06 Å and 1 Rh at 2.04 Å", "F4": "1 Ni at 1.92 Å and 1 Rh at 1.94 Å (Ni–F–Rh 142°)"}, "shortest_distances_of_other_pairs_Å": {"Ni–Ni": 2.97, "Ni–Rh": 3.6}, "lowest_mixture_of_other_formulas": [{"formula": "NiF2", "space_group": "P4_2/mnm", "share_of_atoms": 0.5, "formation_energy_eV_per_atom": -2.309, "structure_is_from": "the Materials Project"}, {"formula": "RhF3", "space_group": "R-3c", "share_of_atoms": 0.444, "formation_energy_eV_per_atom": -1.827, "structure_is_from": "the Materials Project"}, {"formula": "Rh", "share_of_atoms": 0.056}], "energy_above_that_mixture_meV_per_atom": 149}, "notes_on_the_results": {"notes": ["As its structure relaxed, its spins took another pattern, or gathered on other atoms, than in any order that was first compared. In most such crystals with a gap, another of our runs found a state with parallel spins that lay nearly as low, or lower. So its lead over parallel spins may not measure their coupling, and the kind of order isn't decided.", "The crystal's relaxation began in space group C2/c with 12 atoms in the primitive cell, and didn't keep that symmetry.", "Through its 6 F, Ni shares edges with 2 Ni, and corners with 7 Rh. Through its 5 F, Rh shares an edge with 1 Rh, and corners with 7 Ni.", "Against the structure on which the magnetic orders were first compared, the lowest one's relaxation strains the crystal by up to 8.1% and shifts atoms by up to 0.37 Å.", "Occupations of the d shells' natural orbitals, out of 1 for each spin, with U = 2.4 eV on Ni: Ni, majority 1.00 × 4, 0.99 and minority 1.00 × 3, 0.11, 0.10."]}, "run_times": {"relaxation_and_ground_state": ["The learned potential PET-OMat, first guess at the structure, which DFT may not use (12 atoms): 8 s on 4 vCPUs (Intel Xeon).", "r²SCAN+U single point, 10 runs (12 atoms): from 13 s (144 k-points, light settings) to 43 s (144 k-points, spin-polarised, light settings) on 4 vCPUs (AMD EPYC), summing to 4.3 min.", "r²SCAN+U single point, 40 runs (spin-polarised): from 8 s (12 atoms, 192 k-points, light settings) to 42 s (24 atoms, 150 k-points) on 16 vCPUs (AMD EPYC), summing to 12 min.", "r²SCAN+U relaxation, 12 runs (spin-polarised): from 11 s (24 atoms, 36 k-points, 2 steps) to 58 s (24 atoms, 40 k-points, 12 steps) on 16 vCPUs (AMD EPYC), summing to 5.1 min.", "r²SCAN+U single point with band energies, 2 runs (24 atoms, 144 k-points, spin-polarised): 25 s (bands at 7 k-points) and 50 s (bands at 124 k-points) on 16 vCPUs (AMD EPYC).", "Together these used 5.1 vCPU-hours."]}}